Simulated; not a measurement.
{"formula": "Hf2Cu2Ga3", "space_group": "C2/m", "property": "optical response and colour of a metal", "method": {"name": "r²SCAN", "program": "dft", "known_error": "In our tests on 21 metals, its reflectance near 633 nm missed the measured one by 4 percentage points in the median, but by 19 to 28 in copper, TiN and AuAl₂, and in an earlier test by 38 in VN."}, "notes": ["The spectrum is that of independent particles, without local fields or spin–orbit coupling. The free electrons' damping isn't calculated, but taken as 0.1 eV. The transitions between bands are smeared by 0.1 eV, and their lifetimes, which would smooth peaks and dips, are left out.", "A reflectance is a flat surface's at normal incidence, and the colour is that of its mirror reflection in daylight. They and ε are means over polarisations. The film is free-standing and has that mean ε, and the sunlight is AM1.5G. The sphere is far smaller than the wavelength, and a value for a range is a mean over photon energy.", "r²SCAN puts the filled d bands of Cu too high, so any transitions from them begin too low, in a true metal by some tenths of an eV.", "The lowest plasmon is taken as the first energy at which ε₁ rises through zero with an ε₂ under 2, or under 5 if that zero is sharp. The strongest peak of energy loss can lie far higher. Over 8 eV ε₁ often grazes zero, so the plasmon can be many eV wide, and another zero could have counted. Its energy hasn't been tested against measurement."], "structure": {"cell": {"a": 9.736, "b": 4.007, "c": 6.156, "beta": 113.23}, "sites": [["Hf", "4i", 0.3503, 0, 0.2302], ["Cu", "4i", 0.093, 0, 0.4237], ["Ga", "2a", 0, 0, 0], ["Ga", "4i", 0.3443, 0, 0.7395]], "relaxed_in": "r²SCAN", "starting_structure": "a calculated one from the Alexandria database"}, "values": {"unscreened_plasma_energy_of_free_electrons_eV": 4.2, "least_unscreened_plasma_energy_over_polarisations_eV": 3.51, "polarisation_of_plasmon_and_onset": "in the direction in which the crystal conducts best", "lowest_plasmon_eV": 14.99, "interband_onset_eV": null, "reflectance_percent": {"450 nm": 50, "550 nm": 51, "633 nm": 51, "650 nm": 51}, "permittivity_at_633_nm": {"ε1": 3.2, "ε2": 20}, "interband_ε2": {"0.5 eV": 37, "0.75 eV": 34, "1 eV": 29, "1.25 eV": 25, "1.5 eV": 26, "2 eV": 20, "3 eV": 16, "5 eV": 11}, "colour_CIELAB": {"L*": 77, "a*": -2, "b*": 1, "C*": 2}, "sunlight_absorbed_by_an_opaque_piece_percent": 45, "daylight_through_a_10_nm_film_percent": 22, "width_of_hyperbolic_range_eV": 0.0, "absorption_of_a_small_sphere_in_water_um2_per_um3": {"400 to 700 nm": 13, "700 to 1350 nm": 5.2}, "mean_interband_ε2_from_800_to_2500_nm": 30}, "ground_state": {"method": "r²SCAN", "program": "dft", "energy_above_hull_meV_per_atom": 67, "magnetic_order": "none"}, "notes_on_the_results": {"notes": ["The free electrons' plasma energy is 4.20 eV (4.6 along b, 4.4 at 46° from a and 3.5 at 23° from c). The plasmon is given for light polarised in the direction in which the crystal conducts best. That polarisation's ε₁ first rises through zero at 1.33 eV, but with an ε₂ of 25 that is too damped to count as a plasmon. The lowest zero that is sharp, or has little loss, is the plasmon at 14.99 eV.", "For light polarised in the direction in which the crystal conducts best, the ε₂ of the transitions between bands is already over 1 at 0.3 eV, the lowest energy that is looked at, so no onset is given. A clear window, in which it stays under 1 just above the plasmon, is looked for only where the plasmon lies under 5 eV.", "At 633 nm, by axis, ε is −3.0 + 26i at 53° from c, 4.8 + 19i along b and 7.8 + 15i at 30° from a. Depending on the polarisation, the reflectance runs from 44 to 60%, a contrast of 16 points.", "The absorption of a small sphere of it in water has no strong, clear peak between 0.5 and 5 eV, but rises to 46 μm² per μm³ by 5 eV. The sphere's plasmon needs ε₁ near −3.5 and a small ε₂.", "From 1.72 eV to 3.35 eV, ε₁ is negative for one polarisation and positive for another, and that is the widest of several such stretches. But to count as hyperbolic it has to be larger in size than ε₂ in both, and no such range is 0.05 eV wide. Within that stretch it comes nearest at 2.60 eV, where ε is −3.1 + 18i at 49° from a and 5.5 + 20i at 26° from c.", "The remaining notes are on the crystal's structure and ground state.", "Another structure of this formula, one from Alexandria in space group Cmcm, lies 46 meV per atom below the crystal."]}, "run_times": {"this_property": ["r²SCAN single point with independent-particle optics (7 atoms, 525 k-points, 110 bands, k·p interpolation between the k-points): 2.7 min on 4 vCPUs (Intel Xeon)."]}}